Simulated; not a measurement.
{"formula": "SrZnCr(PO4)2", "space_group": "P-1", "property": "magnetic ordering temperature, exchange couplings and magnons", "method": {"name": "r²SCAN+U (U = 1 eV on Cr) fit to collinear orders' energies, with a classical Monte Carlo", "program": "The DFT code and UppASD 6.0.2", "known_error": "On oxides and fluorides with a U it was mostly too low, and came within a quarter of the measured ordering temperature for 7 of 9 in our first test but only 1 of 11 in a second, where it gave 0.1 to 2 times the measured one, and it was far too high for a ferromagnetic iodide."}, "notes": ["The couplings are from the energies of collinear orders, with the relaxed crystal held. 18 runs were made, in cells of up to 52 atoms. The k-meshes have 16 to 36 points.", "The Curie–Weiss temperature is much rougher than an ordering temperature, and can have the wrong sign where couplings compete.", "A coupling's neighbours are the number of such pairs that an atom of its first site has, on average.", "With the same couplings, quantum spins S would have mean-field and Curie–Weiss temperatures (S + 1)/S times as large as these classical ones.", "With a U the couplings and magnons may still be too strong. Classical spins order too low, which can hide that in the temperature.", "The remaining notes are on the crystal's structure and ground state.", "In our tests on oxides, the gap in r²SCAN with a U missed measured ones by 0.5 eV on average, and was about as often too wide as too narrow.", "r²SCAN+U can choose the wrong magnetic order, or give one to a crystal that really has none."], "caution": "Some of these results are doubtful; see the notes after them.", "structure": {"cell": {"a": 5.584, "b": 6.712, "c": 9.273, "alpha": 109.19, "beta": 102.65, "gamma": 98.8}, "sites": [["Sr", "2i", 0.2447, 0.2029, 0.4434], ["Zn", "2i", 0.5043, 0.4006, 0.1383], ["Cr", "2i", 0.1325, 0.8477, 0.0424], ["P", "2i", 0.1104, 0.5809, 0.2667], ["P", "2i", 0.3389, 0.0215, 0.794], ["O", "2i", 0.1195, 0.9254, 0.847], ["O", "2i", 0.1403, 0.415, 0.1096], ["O", "2i", 0.1555, 0.8039, 0.2534], ["O", "2i", 0.1559, 0.4781, 0.7128], ["O", "2i", 0.2444, 0.991, 0.6209], ["O", "2i", 0.3135, 0.5673, 0.4006], ["O", "2i", 0.4468, 0.1024, 0.1798], ["O", "2i", 0.4561, 0.2649, 0.9046]], "relaxed_in": "r²SCAN+U (U = 1 eV on Cr)", "starting_structure": "a calculated one from the Materials Project"}, "values": {"neel_temperature_K": 6.4, "mean_field_temperature_K": 242, "curie_weiss_temperature_K": -239, "model_keeps_the_order": true, "magnon_bandwidth_meV": 11, "fastest_magnon_speed_km_per_s": 4.2, "mean_spins_with_what_they_induce_μB": {"Cr": 4.0}, "chief_couplings": [{"pair": "Cr–Cr", "distance_Å": 2.91, "neighbours": 1, "spins": "opposed", "J_meV": -60.5}, {"pair": "Cr–Cr", "distance_Å": 4.42, "neighbours": 1, "spins": "opposed", "J_meV": -0.6}, {"pair": "Cr–Cr", "distance_Å": 4.64, "neighbours": 1, "spins": "opposed", "J_meV": -1.1}, {"pair": "Cr–Cr", "distance_Å": 5.58, "neighbours": 2, "spins": "parallel", "J_meV": 0.23}, {"pair": "Cr–Cr", "distance_Å": 6.64, "neighbours": 1, "spins": "opposed", "J_meV": -0.03}, {"pair": "Cr–Cr", "distance_Å": 6.71, "neighbours": 2, "spins": "parallel", "J_meV": -0.01}]}, "ground_state": {"method": "r²SCAN+U", "program": "dft", "energy_above_hull_meV_per_atom": 37, "magnetic_order": "antiferromagnetic"}, "notes_on_the_results": {"notes": ["They are fitted to E = −Σ J e·e over pairs of unit vectors, so a positive J favours parallel spins. There are 7 couplings, out to 8.0 Å, which take in those of longer bonds. Of the couplings, 1 is too small to tell from none, and taken as none. The fit misses the energies by 0.01 meV per spin, where those energies span 62 meV per spin.", "All of one atom's couplings add up to: Cr +62.7 meV. In such a sum each counts as positive where it favours this order. In the model, parallel spins lie 62 meV per spin above this order, with the structure held.", "In the model this order is stable against every small turn, so no spiral, canting or other order lies lower.", "In one direction its order has next to no stiffness, since its layers or chains are hardly coupled or since couplings cancel, and a lone layer or chain of such spins never quite orders. So the Monte Carlo's figure is only an estimate: the temperature at which the order spreads across the finite sample that was simulated, or across one of its layers. Whether and where the real crystal orders would depend on its anisotropy and on quantum fluctuations, which are left out.", "The magnons are from linear spin-wave theory without anisotropy. The long waves' speed in the slowest direction couldn't be settled."]}, "run_times": {"this_property": ["r²SCAN+U single point, 18 runs (spin-polarised): from 13 s (26 atoms, 36 k-points) to 40 s (52 atoms, 24 k-points) on 16 vCPUs (AMD EPYC), summing to 8.5 min.", "UppASD, classical Heisenberg Monte Carlo temperature scan with the model's ground state and spin waves, 2 runs (2 spins and 8 couplings per cell, supercells of some thousands of spins): 39 s to 5.6 min each on 16 vCPUs.", "Together these used 3.9 vCPU-hours."]}}